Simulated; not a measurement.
{"material": "amorphous Sn₄₅Al₂₈In₂₇ oxide", "nominal_atomic_percent": {"Al": 10.28, "In": 9.91, "O": 63.3, "Sn": 16.51}, "how_its_cells_were_made": "The learned potential PET-MAD-S 1.6 cooled 6 melts of about 99 atoms (starting temperature 3700 to 4100 K) at 81 to 90 K/ps, with its pressure corrected to DFT's, to 45% of their starting temperature, and then to 300 K in a few ps. VASP, in r²SCAN+rVV10 without spin, then relaxed each glass's atoms and volume at 0 K. Springs kept the hot anions from pairing. So fast a quench leaves more disorder than a real glass has, and the composition may really crystallise or unmix.", "cell": "Number 5 of 6. One cell's values scatter about the glass's.", "atoms_in_the_cell": {"Al": 10, "In": 10, "O": 62, "Sn": 16}, "structure": {"method": "A learned potential's quench, last relaxed in r²SCAN+rVV10 by our DFT code.", "cubic_cell_side_angstrom": 10.646, "positions_angstrom": {"Al": [[4.77, 1.99, 0.79], [3.2, 5.76, 8.23], [8.04, 3.53, 2.59], [5.79, 7.32, 9.8], [2.19, 10.25, 1.27], [2.11, 7.62, 2.8], [0.16, 10.22, 10.07], [0.17, 2.15, 7.49], [1.74, 0.1, 7.19], [4.92, 2.79, 8.72]], "In": [[4.66, 0.46, 5.7], [7.43, 1.73, 7.72], [1.25, 5.8, 4.81], [10.15, 5.33, 1.57], [4.52, 7.55, 5.24], [4.86, 9.64, 2.8], [3.08, 3.35, 6.03], [7.39, 4.41, 9.8], [9.47, 9.85, 7.32], [9.76, 8.25, 2.6]], "O": [[6.77, 4.7, 3.0], [4.13, 4.15, 7.88], [2.58, 4.69, 9.98], [0.53, 3.26, 8.9], [8.61, 1.91, 1.96], [2.24, 9.59, 10.03], [0.86, 1.12, 0.19], [5.49, 7.71, 3.3], [2.48, 6.72, 1.18], [3.88, 2.07, 4.44], [4.26, 6.58, 7.04], [2.07, 5.04, 6.81], [0.05, 1.94, 4.17], [9.22, 1.51, 6.6], [10.52, 3.64, 6.53], [5.88, 6.4, 0.76], [1.79, 1.78, 6.68], [1.72, 0.62, 2.73], [6.74, 10.08, 1.59], [4.94, 4.33, 5.36], [0.85, 8.77, 3.64], [0.48, 3.38, 1.24], [10.4, 8.79, 9.06], [1.62, 6.7, 8.51], [6.46, 6.78, 5.84], [6.51, 3.55, 8.09], [7.59, 2.44, 4.16], [10.41, 6.3, 6.12], [8.37, 7.33, 3.97], [0.56, 10.01, 6.06], [1.94, 3.95, 4.25], [2.85, 6.9, 4.22], [0.56, 6.5, 2.88], [3.06, 2.7, 1.37], [10.52, 6.54, 10.52], [3.34, 10.2, 7.55], [5.18, 3.59, 10.47], [0.55, 9.17, 0.97], [9.11, 0.12, 10.58], [8.59, 6.91, 1.48], [3.85, 9.49, 4.82], [7.95, 4.62, 6.0], [9.16, 10.17, 3.49], [9.45, 4.28, 3.43], [3.4, 1.87, 9.29], [6.62, 6.09, 8.74], [3.87, 0.36, 0.85], [8.53, 2.58, 9.37], [9.15, 5.42, 8.61], [6.16, 10.59, 4.26], [8.65, 7.93, 7.28], [5.32, 1.54, 7.3], [0.38, 0.49, 8.37], [7.66, 10.4, 8.24], [8.5, 4.14, 0.89], [5.36, 9.1, 9.7], [5.79, 1.14, 9.96], [7.52, 8.16, 10.09], [5.83, 2.15, 2.23], [4.07, 4.83, 2.51], [4.1, 6.64, 9.62], [3.05, 8.98, 2.13]], "Sn": [[4.03, 5.38, 0.63], [5.86, 5.21, 6.96], [9.2, 3.18, 5.14], [0.32, 5.16, 7.8], [7.15, 10.16, 10.22], [9.6, 2.12, 0.29], [6.92, 6.65, 2.54], [1.56, 7.62, 10.29], [4.0, 10.51, 9.43], [7.51, 0.65, 3.05], [1.63, 2.62, 2.88], [0.38, 10.6, 4.14], [1.94, 2.86, 10.3], [5.12, 3.54, 3.55], [9.05, 7.3, 9.25], [8.43, 6.59, 5.78]]}}, "density": {"method": "The volume that VASP's r²SCAN+rVV10 gave after the learned potential's quench.", "known_error": "It was 4% from the measured density (root mean square) in 45 oxide glasses and dense films.", "g_per_cm3": 5.93}, "thermal_conductivity": {"method": "Calculated by the harmonic theory of Allen and Feldman, in r²SCAN+rVV10 without spin, by our plane-wave PAW DFT code. That relaxed the cell's atoms again at its volume, to 0.003 eV/Å, and found its force constants by perturbation theory, at 500 eV and Γ. They were interpolated to 4×4×4 wavevectors, with the long-ranged forces of the Born charges. A mode's diffusivity sums its couplings to the others by the heat flux, and we gave that sum's delta function a Gaussian's standard deviation of 1.2 meV, which is four spacings of the lower half of the modes. The modes have Bose–Einstein statistics, and the structure is frozen at every temperature. Anharmonicity, the long free paths of sound waves, any electrons' heat and a film's interfaces are left out.", "known_error": "It usually reads low, and it failed its check on films. For about 55 bulk oxide glasses at room temperature, it gave a median 0.8 of the measured value, and 0.65 to 1.1 for eight in ten. About a quarter of those were measured as diffusivities, which we multiplied by our own heat capacities. For 19 oxide and nitride films the median was 0.8 too, but that range was 0.5 to 1.6, and it predicted the changes between one laboratory's films no better than assuming none. In–Zn and In–Ga–Zn oxides read 0.45 to 0.75, and no oxide of Hf or Zr could be checked. Other temperatures are nearly unchecked, and the cold values can be much lower still, as Si₃N₄'s was at 100 K.", "at_300_k_w_per_m_k": 0.808, "along_x_y_and_z_at_300_k_w_per_m_k": [0.832, 0.791, 0.801], "by_temperature_w_per_m_k": {"100 K": 0.406, "150 K": 0.557, "200 K": 0.669, "250 K": 0.75, "300 K": 0.808, "400 K": 0.881, "500 K": 0.922, "600 K": 0.947}}, "dielectric_response": {"method": "Perturbation theory in r²SCAN+rVV10 by our DFT code, on a shifted 2×2×2 mesh, with the ions' part from the harmonic modes at Γ. One soft mode can dominate that part in a cell.", "known_error": "These weren't themselves checked against measurements. In 356 oxide cells both constants were a median 2% above those of a method in VASP, whose static constant erred by about 25% against measured oxides. That one was 1.6 to 1.8 times too high for five of nine films with much La or Zr, and only 0.4 to 0.6 of the four highest measured constants, those of Nb₂O₅, SrTa₂O₆, LaLuO₃ and a bismuth borate.", "electronic_dielectric_constant": 3.97, "static_dielectric_constant": 14.5, "mean_born_charges_e": {"Al": 2.97, "In": 3.28, "O": -2.05, "Sn": 4.04}}, "run_times": ["r²SCAN+rVV10 relaxation, perturbation theory with a field and Allen–Feldman sums in our DFT code (98 atoms): 577 s on 16 vCPUs (AMD EPYC)."]}